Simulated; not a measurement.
{"formula": "ScVRu2", "space_group": "P4/mmm", "property": "orbital make-up of the electronic states", "method": {"name": "r²SCAN, with Löwdin's projections of the states", "program": "our DFT code", "known_error": "In our tests on 61 crystals, our DFT code and VASP agreed within 0.05 eV on a centre and 1 point on a share nine times in ten, but another choice of orbitals often changes a share by 10 to 60% of itself, and typically moves a centre by 0.1 eV, or by 0.3 for an early metal's d and 0.7 for a metal's p."}, "notes": ["Our DFT code projects the states on free atoms' orbitals, made orthogonal by Löwdin's method, and our own script averages over energy, so counts and shares are approximate.", "A shell's centre is the mean energy of the middle 80% of its filled states, over all its element's atoms, and its marks are the means around their 10% and 90% points. Its count includes its share of the bonds, so a formally empty shell has one too.", "Energies are from the Fermi level, and states are counted down to −12 eV, or −17 for Sc 3d and V 3d. A shell may have gaps between its marks, so its centre is a mean and needn't be a level. Weight in a distant band can pull a mark far out, and the centre too.", "Densities of states are of both spins, and are converged to about 5%, except beside narrow peaks and in dips. Those at the Fermi level are averaged over about 0.1 eV, so beside a steep edge they take in its tail.", "The rest of the states lies in shells that aren't named, such as most elements' outer s, or in no orbital, as between the atoms. Most metals' empty p shells aren't projected on, so their neighbours' counts and shares take in part of that weight.", "The d shell of Sc is wide enough to take in part of the neighbours' states, so its weight in the filled states and at the Fermi level can be too high."], "structure": {"cell": {"a": 4.364, "c": 3.077}, "sites": [["Sc", "1a", 0, 0, 0], ["V", "1c", 0.5, 0.5, 0], ["Ru", "2e", 0, 0.5, 0.5]], "relaxed_in": "r²SCAN", "starting_structure": "a calculated one from the Alexandria database"}, "values": {"filled_shells": {"Sc 3d": {"electrons_per_atom": 1.9, "centre_eV": -2.69, "lower_mark_eV": -4.4, "upper_mark_eV": -1.0}, "V 3d": {"electrons_per_atom": 3.7, "centre_eV": -2.46, "lower_mark_eV": -4.2, "upper_mark_eV": -0.7}, "Ru 4d": {"electrons_per_atom": 7.4, "centre_eV": -2.79, "lower_mark_eV": -4.3, "upper_mark_eV": -1.3}}, "states_at_the_fermi_level_per_eV_per_atom": 0.42, "mean_states_per_eV_per_atom_in_ranges_from_the_fermi_level": {"−1.5 to 0 eV": 0.66, "−0.3 to 0 eV": 0.32, "0 to 0.3 eV": 0.56, "0 to 1.5 eV": 1.34}, "shares_at_the_fermi_level_percent": {"V 3d": 55, "Ru 4d": 23, "Sc 3d": 8, "the rest": 15}, "states_at_the_fermi_level_per_eV_per_atom_of_its_element": {"Sc 3d": 0.12, "V 3d": 0.92, "Ru 4d": 0.19}}, "ground_state": {"method": "r²SCAN", "program": "our DFT code", "energy_above_hull_meV_per_atom": 47, "magnetic_order": "none"}, "notes_on_the_results": {"notes": ["Within 1.5 eV of the Fermi level the density of states, per eV and atom and averaged over about 0.1 eV, is highest (2.30) at +0.85 eV. It stays above half of that from +0.48 to +1.28 eV. Within 1.5 eV of the Fermi level it is lowest (0.30) at −0.30 eV.", "The remaining notes are on the crystal's structure and ground state.", "The crystal lies 47 meV per atom above another structure of this formula, one from OQMD in space group P4/mmm too but with its atoms arranged differently."]}, "run_times": {"this_property": ["Our DFT code, r²SCAN single point with density of states (4 atoms, 768 k-points, 4,725-point k-mesh for the density of states): 27 s on 4 vCPUs (Intel Xeon)."]}}